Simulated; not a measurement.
{"formula": "Co5(P2O7)4", "space_group": "P-1", "property": "magnetic ground state among collinear orders", "method": {"name": "r²SCAN+U (U = 2.3 eV on Co)", "program": "dft", "known_error": "On oxides and halides with a U in our tests, it told rightly whether a magnet has a net moment or is an antiferromagnet in 158 of 184, missed measured ordered moments by 0.3 μB on average, and gave an order to 10 of 11 that really have none. Its competing phases and elements may have used any of our builds. Put on one zero, their energies agreed within 0.13 meV per atom in nine of ten, but about one magnetic run in fifty ended in another state."}, "notes": ["The moments are spins alone, and a site's is that within a sphere whose radius is about 0.4 of its atom's shortest bond.", "A label such as Co1 counts that element's sites, in the structure's order.", "In our tests on oxides, the gap in r²SCAN with a U missed measured ones by 0.5 eV on average, and was about as often too wide as too narrow."], "caution": "Some of these results are doubtful; see the notes after them.", "values": {"magnetic_order": "antiferromagnetic", "kind_of_order_is_decided_in_this_method": false, "net_moment_μB_per_formula_unit": 0.0, "site_moments_μB": {"Co1": [2.99, -2.99], "Co2": [2.93, -2.93], "Co3": [2.91, -2.91], "O2": [0.12, -0.12], "O3": [0.11, -0.11], "O4": [0.17, -0.17], "O5": [0.17, -0.17], "O6": [0.13, -0.13], "O7": [0.1, -0.1], "O8": [0.11, -0.11], "O9": [0.11, -0.11], "O10": [0.09, -0.09], "O11": [0.16, -0.16], "O13": [0.18, -0.18], "O14": [0.17, -0.17]}, "list_of_orders": [{"order": "the ground state's order (spins opposed in none of the Co1–Co3 pairs at 3.18 Å, none of the Co2–Co3 pairs at 4.63 Å, all of the Co2–Co2 pairs at 4.77 Å and none of the Co3–Co3 pairs at 4.83 Å)", "energy_meV_per_magnetic_atom": -16.7}, {"order": "spins opposed in none of the Co1–Co3 pairs at 3.18 Å, none of the Co2–Co3 pairs at 4.63 Å, none of the Co2–Co2 pairs at 4.77 Å and all of the Co3–Co3 pairs at 4.83 Å", "energy_meV_per_magnetic_atom": -14.2}, {"order": "spins opposed in all of the Co1–Co3 pairs at 3.18 Å, none of the Co2–Co3 pairs at 4.63 Å, all of the Co2–Co2 pairs at 4.77 Å and all of the Co3–Co3 pairs at 4.83 Å", "energy_meV_per_magnetic_atom": -12.5}, {"order": "parallel spins", "energy_meV_per_magnetic_atom": 0}]}, "structure": {"cell": {"a": 7.488, "b": 7.659, "c": 10.105, "alpha": 70.15, "beta": 86.65, "gamma": 87.07}, "sites": [["Co", "1a", 0, 0, 0], ["Co", "2i", 0.2419, 0.387, 0.3848], ["Co", "2i", 0.2569, 0.3379, 0.9404], ["P", "2i", 0.0508, 0.2591, 0.6885], ["P", "2i", 0.1816, 0.0557, 0.2612], ["P", "2i", 0.3439, 0.7168, 0.9843], ["P", "2i", 0.3408, 0.6965, 0.6992], ["O", "2i", 0.0148, 0.9246, 0.3281], ["O", "2i", 0.1256, 0.1955, 0.8373], ["O", "2i", 0.1083, 0.6075, 0.3219], ["O", "2i", 0.1557, 0.2041, 0.3298], ["O", "2i", 0.1319, 0.1475, 0.1022], ["O", "2i", 0.1972, 0.8418, 1.0157], ["O", "2i", 0.1992, 0.3301, 0.5781], ["O", "2i", 0.2119, 0.5395, 0.7757], ["O", "2i", 0.2654, 0.8422, 0.5767], ["O", "2i", 0.2927, 0.5144, 0.0398], ["O", "2i", 0.354, 0.9499, 0.2767], ["O", "2i", 0.3817, 0.7829, 0.8198], ["O", "2i", 0.4794, 0.3925, 0.3313], ["O", "2i", 0.5134, 0.7537, 0.0478]], "relaxed_in": "r²SCAN+U (U = 2.3 eV on Co)", "starting_structure": "a calculated one from the Alexandria database"}, "ground_state": {"method": "r²SCAN+U", "program": "dft", "energy_above_hull_meV_per_atom": 128}, "notes_on_the_results": {"notes": ["By their coarse meshes of k-points, the list's energies can be several meV off.", "Spins are parallel out to 4.63 Å, and opposed in all of the Co2–Co2 pairs at 4.76 Å and in none of the Co3–Co3 pairs at 4.79 Å.", "This is the lowest state found from 39 collinear starts. The list's distances and energies, per Co, are from rougher runs with fewer k-points, on the structure relaxed from parallel spins. With the two compared states relaxed and with the full k-points, this state lies 17.4 meV per Co below parallel spins. The list leaves out further states, from −9.3 up.", "The electrons with a U may settle in several states, and this is the lowest that a search found in this cell."]}}